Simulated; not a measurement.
{"reaction": "[Bi(H₂O)₈]³⁺ + C₃H₄N₂ ⇌ [Bi(C₃H₄N₂)(H₂O)₇]³⁺ + H₂O", "what": "Binding of C₃H₄N₂, to give Bi(III) with 1 × imidazole, at a net charge of +3", "ligand": {"name": "imidazole", "as_a_neutral_molecule": "C₃H₄N₂", "SMILES_without_its_movable_protons,_and_with_its_donors_numbered": "c1c[n-:1]c[n:2]1"}, "about": "An equilibrium in water at 25 °C and infinite dilution, of the sort that decides what wet etches, cleans and polishes dissolve and keep in solution. A complex here has one central atom, and is given in its lowest form found, with whatever number of bound waters that has. Ions and ligands are crossed to fill series, so many of these species would really precipitate, polymerise or react further, or form too slowly to be seen, and none of that is considered.", "series": ["Binding of C₃H₄N₂, to give M(III) with 1 × imidazole, at a net charge of +3", "Binding of L, with a charge of 0, to give Bi(III) with 1 × L, at a net charge of +3", "Binding of C₃H₄N₂, to give Bi(III) with n × imidazole, at a net charge of +3"], "method": {"solvent": "There are two models of the water, both inside a continuum. The fuller one gives each solute 12 explicit outer waters, beyond any that are bound to its centre. The other has no outer waters. The continuum has no hydrogen bonds, and hydrates small or highly charged ions too weakly, so without outer waters a reaction that neutralises charge is often too favourable by many powers of ten.", "structures": "The learned potential OrbMol-v2, with a cheap continuum and corrections from DFT, searched the number of bound waters, the donors, the protons' places, the shape and the conformation. The lowest forms were then relaxed in B3LYP-D4 by PySCF, in C-PCM water with SMD's radii, with def2-SVP on H to F, def2-TZVP on heavier atoms (less the main groups' f functions), and diffuse functions on N, chalcogens and halogens. They were ranked by their free energy in ωB97M-V, the main method, less 8 kJ/mol for each bound water, which is our estimate of its gain from outer waters. The lowest was given outer waters, as were any close second and any likely form with one or two more bound waters, which may last only among outer ones. The lowest of those was then taken, by that method and the potential's vibrations, or by DFT's own where those were in doubt. It's used in every method. The model with no outer waters uses the form from which that cluster was begun, which needn't be its own lowest. Except under its clusters, a species is described below as it is with no outer waters.", "outer_waters": "The learned potential searched about 250 arrangements of the outer waters on that form, and B3LYP-D4 relaxed the whole of the likeliest cluster in which the solute keeps its protons and ligands. Its vibrations are from one-sided differences of DFT's forces, less the potential's estimate of their anharmonic error. A solute X has the chemical potential of X(H₂O)₁₂, less that of (H₂O)₁₂ at a twelfth of the liquid's concentration. One minimum so stands for the liquid's many arrangements. Bound waters may come off as it relaxes, which leaves more than 12 outer ones, and those further ones are subtracted at water's own chemical potential. The solute's conformation isn't searched again among the waters, so it may keep an inner hydrogen bond that they would really open. A free ligand, or an ion with only water's ligands, usually has the mean of two or three independent searches. Any CCSD(T) value with outer waters is ωB97M-V's, plus what CCSD(T) changes in the reaction without them, in which each proton is for this counted as H₃O⁺ less H₂O. There is none if a species has another form among the waters.", "free_energies": "All methods share the terms for nuclear motion: a rigid rotor with B3LYP-D4's unscaled harmonic vibrations, from differences of its forces, with Grimme's free-rotor entropy for modes under about 100 cm⁻¹. Small imaginary wavenumbers, which waters' nearly free turns often give, count as real. The terms include the spin's multiplicity and the symmetry number, which for a complex and its clusters is that of its donors on the nearest ideal polyhedron, halved if it's chiral and its ligand isn't. A linear complex has the whole molecule's, if that is larger. Other forms, conformers and orbital degeneracy aren't counted. Solutes are at 1 mol/L, and water is the pure liquid.", "energies": "Final energies are single points by PySCF, in the def2-TZVPD basis with density fitting, in SMD's continuum of water at 25 °C, with SMD18's radii for Br and I and at least 2 Å for each metal. Elements past Kr have def2's scalar-relativistic core potentials, and there is no other relativity, no spin–orbit coupling and no counterpoise correction. The second continuum is C-PCM, with 1.2 times the van der Waals radii (1.32 Å for H, and at least 2.4 Å for metals) and no surface tensions. The values in a vacuum are on the same structures. There most ions with two or more negative charges don't bind their last electrons, which only the basis holds in.", "water": "With outer waters, a water molecule's chemical potential is the step from (H₂O)₁₂ to (H₂O)₁₃, by the means of about 16 searches of each. Without them, it's that of one molecule in the continuum, at 55.34 mol/L.", "properties": "Charges, spins and Wiberg's bond orders are of ωB97M-V's orbitals in SMD, in intrinsic atomic orbitals that are built on the free atoms' Hartree–Fock orbitals. The frontier levels are that calculation's too, where the lowest empty one is often a diffuse state, and the dipole is about the centre of mass.", "tests": "Of 464 species that were searched again with twice the starts, 13 came out over 14 kJ/mol lower with outer waters, which is 2.5 powers of ten in a constant, and 13 as much higher. The largest fall was 25 kJ/mol. Of 925 searches of outer waters on ions that had several, 1 ended over 25 kJ/mol above their middle one, or the lower of two. Such a stray is left out, but wouldn't be noticed in a complex with a ligand, which nearly always has only one. In 189 reactions with no outer waters, ωB97M-V/def2-QZVPPD was 2.9 kJ/mol from the main method on average (4.2% of their free energies' mean size). In 189 reactions with no outer waters, ωB97M-V by Psi4 was 0.9 kJ/mol from the main method on average (1.3% of their free energies' mean size).", "runs": "The runs below include those on rival forms, whose warnings needn't apply to the forms that are used."}, "results": [{"model": "with 12 outer waters", "equation": "[Bi(H₂O)₈]³⁺ + C₃H₄N₂ ⇌ [Bi(C₃H₄N₂)(H₂O)₇]³⁺ + H₂O", "known_error": "Against 553 binding constants that were measured, or follow from measured constants, ωB97M-V's values with 12 outer waters were 2.5 powers of ten off on average (50% of their mean size), with a mean error of +1.8. The other methods' average misses were: PBE0-D3(BJ) 3.3, r²SCAN-D4 2.9, CCSD(T) 2.5 (on 131). Between like-charged cases that differ only in the ion or the ligand, the 2741 changes were off by 67% of their measured mean size, and 92% of the 1754 of a power of ten or more had the right sign. Within one oxidation state, the 2708 changes were off by 67% of their measured mean size, and 92% of the 1736 of a power of ten or more had the right sign. The check of ωB97M-V, whose marks were 2 powers of ten, 50% and 85%, was missed. For the 270 with a ligand that we class, like this one, as binding by one donor, the mean error was +0.3, with a standard deviation of 1.9. For the 3 with this ion, the mean error was +3.4. For the 24 with this ligand, the mean error was +1.0, with a standard deviation of 1.2. Too few have this case's charges to give an error for those.", "scatter": "Independent searches of one solute's outer waters scatter by about 6 kJ/mol, which here is a standard deviation of about 1.4 in the value.", "log₁₀ K of binding": {"ωB97M-V": 3.3, "PBE0-D3(BJ)": 2.4, "r²SCAN-D4": 2.2}, "agreement": "The 3 methods agree in sign, and span 1.1, or 33% of ωB97M-V's value. They share the structures and the model of the water, whose errors aren't in that spread."}, {"model": "with no outer waters", "equation": "[Bi(H₂O)₈]³⁺ + C₃H₄N₂ ⇌ [Bi(C₃H₄N₂)(H₂O)₇]³⁺ + H₂O", "known_error": "Against 553 binding constants that were measured, or follow from measured constants, ωB97M-V's values with no outer waters were 9.3 powers of ten off on average (185% of their mean size), with a mean error of +9.3. The other methods' average misses were: PBE0-D3(BJ) 10.0, r²SCAN-D4 10.1, LC-ωPBE-D3(BJ) 10.4, CCSD(T) 9.1 (on 188). Between like-charged cases that differ only in the ion or the ligand, the 2741 changes were off by 121% of their measured mean size, and 93% of the 1754 of a power of ten or more had the right sign. Within one oxidation state, the 2708 changes were off by 120% of their measured mean size, and 93% of the 1736 of a power of ten or more had the right sign. The check of ωB97M-V, whose marks were 2 powers of ten, 50% and 85%, was missed. For the 270 with a ligand that we class, like this one, as binding by one donor, the mean error was +6.9, with a standard deviation of 5.1. For the 3 with this ion, the mean error was +9.9. For the 24 with this ligand, the mean error was +1.2, with a standard deviation of 1.1. Too few have this case's charges to give an error for those.", "log₁₀ K of binding": {"ωB97M-V": 3.4, "PBE0-D3(BJ)": 4.0, "r²SCAN-D4": 3.0, "LC-ωPBE-D3(BJ)": 4.6}, "agreement": "The 4 methods agree in sign, and span 1.6, or 47% of ωB97M-V's value. They share the structures and the model of the water, whose errors aren't in that spread.", "in_another_continuum": {"ωB97M-V in C-PCM": 7.3}}], "free_energy's_parts_kJ_per_mol": {"ωB97M-V energy in a vacuum": -199.3, "ωB97M-V SMD solvation": 166.0, "B3LYP-D4 nuclear motion, with spin and symmetry": 13.6, "total with no outer waters": -19.7, "ωB97M-V change to the model with outer waters": 0.7, "total with 12 outer waters": -19.0}, "species": [{"species": "[Bi(H₂O)₈]³⁺", "spin": "singlet", "coordination_number": 8, "shape": "square antiprismatic", "bonds_to_the_centre": [{"donor": "H₂O", "B3LYP-D4_lengths_Å": [2.504, 2.509, 2.511, 2.514, 2.514, 2.516, 2.525, 2.53], "ωB97M-V_bond_orders": [0.24, 0.24, 0.23, 0.23, 0.23, 0.23, 0.23, 0.23]}], "ωB97M-V_charges_e": {"Bi": 1.86, "H₂O, on average": 0.14}, "most_positive_proton": {"on": "O", "ωB97M-V_charge_e": 0.435, "B3LYP-D4_bond_length_Å": 0.972}, "ωB97M-V_levels_eV": {"highest filled": -11.112, "lowest empty": 0.342}, "ωB97M-V_dipole_D": 4.78, "ωB97M-V_SMD_solvation_energy_kJ_per_mol": -1848.2, "B3LYP-D4_zero_point_energy_kJ_per_mol": 506.8, "B3LYP-D4_symmetric_stretch_of_the_bonds_to_the_centre_cm⁻¹": 307, "symmetry_number": 8, "searched": {"relaxations by the learned potential": 264, "constitutions ranked by DFT": 14, "forms that DFT began to relax": 6}, "other_forms": [{"form": "[Bi(H₂O)₉]³⁺", "spin": "singlet", "shape": "tricapped trigonal prismatic", "donors": {"H₂O": 9}, "free_energy_above_it_with_no_outer_waters_kJ_per_mol": {"ωB97M-V": 1.1, "PBE0-D3(BJ)": 6.5, "r²SCAN-D4": 0.2, "LC-ωPBE-D3(BJ)": 7.2}}, {"form": "[Bi(H₂O)₇]³⁺", "spin": "singlet", "shape": "capped trigonal prismatic", "donors": {"H₂O": 7}, "free_energy_above_it_with_no_outer_waters_kJ_per_mol": {"ωB97M-V": 16.7, "PBE0-D3(BJ)": 12.4, "r²SCAN-D4": 18.5, "LC-ωPBE-D3(BJ)": 12.3}}], "forms_compared_with_outer_waters": {"about": "Each is from its own search, and as DFT left it. Their free energies are by ωB97M-V and the learned potential's vibrations, and are unsure by about 10 kJ/mol. ", "forms": [{"form": "[Bi(H₂O)₈]³⁺", "spin": "singlet", "shape": "square antiprismatic", "donors": {"H₂O": 8}, "free_energy_kJ_per_mol": 0}, {"form": "[Bi(H₂O)₈]³⁺", "spin": "singlet", "shape": "dodecahedral", "donors": {"H₂O": 8}, "free_energy_kJ_per_mol": 7}]}, "its_clusters_with_outer_waters": [{"hydrogen_bonds_given_to_the_outer_waters": 15, "hydrogen_bonds_taken_from_them": 6, "ωB97M-V_charge_on_them_e": 0.73, "B3LYP-D4_bonds_to_the_centre_Å": {"H₂O": [2.469, 2.471, 2.498, 2.564, 2.564, 2.583, 2.588, 2.599]}, "ωB97M-V_chemical_potential_less_that_with_no_outer_waters_kJ_per_mol": -25.7}, {"hydrogen_bonds_given_to_the_outer_waters": 16, "hydrogen_bonds_taken_from_them": 6, "ωB97M-V_charge_on_them_e": 0.73, "B3LYP-D4_bonds_to_the_centre_Å": {"H₂O": [2.464, 2.497, 2.508, 2.54, 2.566, 2.571, 2.582, 2.61]}, "ωB97M-V_chemical_potential_less_that_with_no_outer_waters_kJ_per_mol": -30.3}]}, {"species": "C₃H₄N₂", "spin": "singlet", "the_ligands'_movable_protons_are_on": {"ring N": 1}, "most_positive_proton": {"on": "N", "ωB97M-V_charge_e": 0.364, "B3LYP-D4_bond_length_Å": 1.018}, "ωB97M-V_most_negative_donor's_charge_e": -0.49, "ωB97M-V_levels_eV": {"highest filled": -8.855, "lowest empty": 1.302}, "ωB97M-V_dipole_D": 5.42, "ωB97M-V_SMD_solvation_energy_kJ_per_mol": -39.2, "B3LYP-D4_zero_point_energy_kJ_per_mol": 186.9, "symmetry_number": 1, "searched": {"relaxations by the learned potential": 132, "constitutions ranked by DFT": 1, "forms that DFT began to relax": 1}, "its_clusters_with_outer_waters": [{"hydrogen_bonds_given_to_the_outer_waters": 1, "hydrogen_bonds_taken_from_them": 1, "ωB97M-V_charge_on_them_e": -0.06, "ωB97M-V_chemical_potential_less_that_with_no_outer_waters_kJ_per_mol": 12.3}, {"hydrogen_bonds_given_to_the_outer_waters": 1, "hydrogen_bonds_taken_from_them": 2, "ωB97M-V_charge_on_them_e": -0.07, "ωB97M-V_chemical_potential_less_that_with_no_outer_waters_kJ_per_mol": 14.3}, {"hydrogen_bonds_given_to_the_outer_waters": 1, "hydrogen_bonds_taken_from_them": 2, "ωB97M-V_charge_on_them_e": -0.08, "ωB97M-V_chemical_potential_less_that_with_no_outer_waters_kJ_per_mol": 11.4}]}, {"species": "[Bi(C₃H₄N₂)(H₂O)₇]³⁺", "spin": "singlet", "coordination_number": 8, "shape": "dodecahedral", "bonds_to_the_centre": [{"donor": "ring N of C₃H₄N₂", "B3LYP-D4_lengths_Å": [2.382], "ωB97M-V_bond_orders": [0.44]}, {"donor": "H₂O", "B3LYP-D4_lengths_Å": [2.496, 2.515, 2.52, 2.531, 2.535, 2.65, 2.678], "ωB97M-V_bond_orders": [0.25, 0.24, 0.23, 0.23, 0.22, 0.16, 0.15]}], "ωB97M-V_charges_e": {"Bi": 1.8, "C₃H₄N₂": 0.29, "H₂O, on average": 0.13}, "the_ligands'_movable_protons_are_on": {"ring N": 1}, "most_positive_proton": {"on": "O", "ωB97M-V_charge_e": 0.435, "B3LYP-D4_bond_length_Å": 0.973}, "ωB97M-V_levels_eV": {"highest filled": -9.56, "lowest empty": 0.361}, "ωB97M-V_dipole_D": 7.49, "ωB97M-V_SMD_solvation_energy_kJ_per_mol": -1690.5, "B3LYP-D4_zero_point_energy_kJ_per_mol": 634.1, "symmetry_number": 1, "searched": {"relaxations by the learned potential": 528, "constitutions ranked by DFT": 33, "forms that DFT began to relax": 11}, "other_forms": [{"form": "[Bi(C₃H₄N₂)(H₂O)₆]³⁺", "spin": "singlet", "shape": "pentagonal bipyramidal", "donors": {"ring N of C₃H₄N₂": 1, "H₂O": 6}, "the_ligands'_movable_protons_are_on": {"ring N": 1}, "free_energy_above_it_with_no_outer_waters_kJ_per_mol": {"ωB97M-V": 5.4, "PBE0-D3(BJ)": 5.4, "r²SCAN-D4": 9.3, "LC-ωPBE-D3(BJ)": 2.5}}, {"form": "[Bi(C₃H₄N₂)(H₂O)₅]³⁺", "spin": "singlet", "shape": "pentagonal pyramidal", "donors": {"ring N of C₃H₄N₂": 1, "H₂O": 5}, "the_ligands'_movable_protons_are_on": {"ring N": 1}, "free_energy_above_it_with_no_outer_waters_kJ_per_mol": {"ωB97M-V": 3.8, "PBE0-D3(BJ)": 5.1, "r²SCAN-D4": 10.5, "LC-ωPBE-D3(BJ)": -1.8}}], "B3LYP-D4_harmonic_wavenumbers_cm⁻¹": "98i 7 37 39 52 58 61 67 71 82 88 89 93 104 106 125 137 143 151 158 163 175 179 182 187 199 205 214 235 238 289 324 332 395 411 421 433 447 458 478 545 549 563 573 592 621 654 687 766 861 896 931 959 1072 1101 1139 1199 1281 1373 1460 1536 1561 1562 1563 1567 1570 1573 1580 1595 3276 3290 3295 3588 3729 3732 3735 3737 3737 3750 3751 3811 3813 3815 3816 3816 3831 3831", "B3LYP-D4_atoms_Å": "Bi 0.000 0.000 0.000; C -2.077 -3.739 -1.567; C -2.054 -2.434 -1.148; N -0.749 -2.103 -0.830; C 0.002 -3.179 -1.047; N -0.774 -4.182 -1.493; H -2.887 -4.378 -1.905; H -2.867 -1.720 -1.055; H 1.076 -3.256 -0.894; O -0.689 0.489 -2.386; O -2.369 0.783 0.061; O -1.116 -1.135 1.973; O 1.725 -1.283 1.305; O 1.942 -0.556 -1.506; O 0.834 2.421 -0.684; O 0.028 1.505 2.215; H 2.606 -0.874 1.283; H -1.550 0.120 -2.645; H 1.524 2.397 -1.366; H -2.636 1.071 0.950; H -2.004 -1.482 1.781; H -0.268 2.412 2.038; H 2.768 -0.127 -1.225; H -0.444 -5.115 -1.735; H -1.243 -0.453 2.656; H -0.762 1.446 -2.541; H 1.491 -1.353 2.246; H 1.774 -0.229 -2.406; H 0.923 1.601 2.581; H 1.247 2.860 0.077; H -2.526 1.547 -0.521", "forms_compared_with_outer_waters": {"about": "Each is from its own search, and as DFT left it. Their free energies are by ωB97M-V and the learned potential's vibrations, and are unsure by about 10 kJ/mol. ", "forms": [{"form": "[Bi(C₃H₄N₂)(H₂O)₇]³⁺", "spin": "singlet", "shape": "square antiprismatic", "donors": {"ring N of C₃H₄N₂": 1, "H₂O": 7}, "the_ligands'_movable_protons_are_on": {"ring N": 1}, "free_energy_kJ_per_mol": 0}, {"form": "[Bi(C₃H₄N₂)(H₂O)₅]³⁺", "spin": "singlet", "shape": "pentagonal pyramidal", "donors": {"ring N of C₃H₄N₂": 1, "H₂O": 5}, "the_ligands'_movable_protons_are_on": {"ring N": 1}, "free_energy_kJ_per_mol": 24}]}, "its_clusters_with_outer_waters": [{"hydrogen_bonds_given_to_the_outer_waters": 14, "hydrogen_bonds_taken_from_them": 4, "ωB97M-V_charge_on_them_e": 0.66, "B3LYP-D4_bonds_to_the_centre_Å": {"ring N of C₃H₄N₂": [2.409], "H₂O": [2.468, 2.531, 2.532, 2.544, 2.563, 2.662, 2.768]}, "ωB97M-V_chemical_potential_less_that_with_no_outer_waters_kJ_per_mol": -23.7}], "the_first_cluster's_B3LYP-D4_atoms_Å": "Bi 0.000 0.000 0.000; C -2.107 -4.066 0.093; C -2.085 -2.699 0.191; N -0.841 -2.248 -0.210; C -0.121 -3.319 -0.535; N -0.859 -4.429 -0.367; H -2.885 -4.796 0.300; H -2.864 -2.017 0.514; H 0.908 -3.325 -0.881; O -0.529 0.839 -2.328; O -2.522 0.315 -0.125; O -0.747 -0.279 2.436; O 1.669 -1.307 1.384; O 1.481 -1.021 -1.689; O 2.117 1.612 -0.092; O -0.614 2.480 1.063; H 2.484 -1.543 0.866; H -1.383 1.337 -2.341; H 3.008 1.240 -0.308; H -2.822 0.654 0.748; H -0.787 -1.228 2.706; H -0.715 3.124 0.322; H 2.265 -1.453 -1.264; H -0.542 -5.378 -0.555; H -1.604 0.161 2.628; H 0.144 1.508 -2.559; H 1.946 -0.741 2.139; H 1.870 -0.365 -2.319; H 0.192 2.757 1.555; H 2.190 2.100 0.762; H -2.738 1.038 -0.759; O 1.832 2.832 2.313; H 2.281 3.571 2.749; H 1.868 2.060 2.931; O -0.886 4.081 -1.158; H -0.874 5.049 -1.121; H -0.066 3.810 -1.638; O 1.658 0.440 3.540; H 1.819 0.196 4.464; H 0.703 0.263 3.368; O -2.778 1.496 2.339; H -3.411 2.027 2.843; H -2.073 2.103 2.004; O -0.056 -2.850 2.992; H -0.542 -3.569 2.561; H 0.634 -2.581 2.349; O 5.229 -4.080 -0.614; H 5.211 -4.674 0.153; H 4.956 -4.638 -1.360; O 4.448 0.593 -1.080; H 4.089 0.668 -1.990; H 5.295 1.098 -1.060; O -2.773 2.322 -1.959; H -3.431 2.584 -2.621; H -2.244 3.125 -1.731; O 1.411 3.013 -2.269; H 2.015 3.737 -2.494; H 1.742 2.624 -1.414; O 2.781 0.766 -3.310; H 2.855 0.628 -4.267; H 2.323 1.625 -3.189; O 6.825 1.967 -0.901; H 6.742 2.923 -1.047; H 7.491 1.680 -1.546; O 3.644 -1.861 -0.301; H 4.220 -2.654 -0.415; H 4.162 -1.057 -0.543"}], "run_times": ["a search by a learned potential (OrbMol-v2, with a cheap continuum), with single points by B3LYP-D4 in C-PCM water in PySCF, 4 runs (3 to 34 atoms): 18 to 697 s each on 8 vCPUs (AMD EPYC, Intel Xeon).", "relaxation of the likeliest forms by B3LYP-D4 in C-PCM water, in PySCF, 2 runs (28 atoms): 79 to 1,050 s each on 8 vCPUs (AMD EPYC).", "a search by a learned potential (OrbMol-v2, with a cheap continuum), with single points and forces by B3LYP-D4 in C-PCM water in PySCF, 3 runs (28 to 34 atoms): 463 to 1,376 s each on 8 vCPUs (AMD EPYC).", "relaxation of the likeliest forms by B3LYP-D4 in C-PCM water, in PySCF, 2 runs (3 to 9 atoms): 17 to 33 s each on 4 vCPUs (AMD EPYC).", "vibrations by B3LYP-D4 in C-PCM water, in PySCF, 2 runs (3 to 9 atoms): 5 to 77 s each on 4 vCPUs (AMD EPYC).", "def2-TZVPD single points in PySCF, in four functionals in SMD water, and in ωB97M-V also in C-PCM and a vacuum, 7 runs (3 to 28 atoms): 11 to 1,049 s each on 4 vCPUs (AMD EPYC, Intel Xeon).", "vibrations by B3LYP-D4 in C-PCM water, in PySCF, 6 runs (22 to 31 atoms): 353 to 1,482 s each on 16 vCPUs (AMD EPYC, Intel Xeon).", "a search of outer waters by a learned potential (OrbMol-v2, with a cheap continuum), 9 runs (45 to 67 atoms): 758 to 1,553 s each on 32 vCPUs (AMD EPYC, Intel Xeon).", "relaxation with outer waters by B3LYP-D4 in C-PCM water, in PySCF, 8 runs (45 to 64 atoms): 362 to 1,307 s each on 16 vCPUs (AMD EPYC, Intel Xeon).", "def2-TZVPD single points in PySCF, in three functionals in SMD water, 6 runs (61 to 67 atoms): 803 to 1,325 s each on 32 vCPUs (AMD EPYC, Intel Xeon).", "vibrations with outer waters by B3LYP-D4 in C-PCM water, in PySCF, 13 runs (45 to 67 atoms): 1,220 to 4,495 s each on 32 vCPUs (AMD EPYC, Intel Xeon).", "def2-TZVPD single points in PySCF, in three functionals in SMD water, 3 runs (45 atoms): 519 to 800 s each on 16 vCPUs (AMD EPYC, Intel Xeon).", "relaxation of the likeliest forms by B3LYP-D4 in C-PCM water, in PySCF, 3 runs (31 to 34 atoms): 252 to 1,305 s each on 16 vCPUs (AMD EPYC, Intel Xeon).", "def2-TZVPD single points in PySCF, in four functionals in SMD water, and in ωB97M-V also in C-PCM and a vacuum, 4 runs (28 to 34 atoms): 541 to 1,176 s each on 8 vCPUs (AMD EPYC, Intel Xeon).", "relaxation with outer waters by B3LYP-D4 in C-PCM water, in PySCF (67 atoms): 1,149 s on 32 vCPUs (Intel Xeon)."]}